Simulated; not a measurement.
{"material": "amorphous Al₇₈La₂₂ oxide", "nominal_atomic_percent": {"Al": 31.2, "La": 8.8, "O": 60.0}, "how_its_cells_were_made": "The learned potential PET-MAD-S 1.6 cooled 6 melts of about 100 atoms (starting temperature 3400 to 4200 K) at 74 to 92 K/ps, with its pressure corrected to DFT's, to 45% of their starting temperature, and then to 300 K in a few ps. VASP, in r²SCAN+rVV10 without spin, then relaxed each glass's atoms and volume at 0 K. Springs kept the hot anions from pairing. So fast a quench leaves more disorder than a real glass has, and the composition may really crystallise or unmix.", "cell": "Number 3 of 6. One cell's values scatter about the glass's.", "atoms_in_the_cell": {"Al": 31, "La": 9, "O": 60}, "structure": {"method": "A learned potential's quench, last relaxed in r²SCAN+rVV10 by our DFT code.", "cubic_cell_side_angstrom": 10.798, "positions_angstrom": {"Al": [[1.26, 5.03, 5.19], [2.03, 6.2, 10.44], [7.95, 1.81, 6.33], [5.4, 8.35, 4.63], [5.02, 10.52, 10.07], [2.11, 7.27, 7.49], [8.56, 6.43, 1.76], [7.73, 0.79, 1.35], [9.48, 7.8, 9.83], [7.37, 3.66, 0.67], [7.79, 9.81, 7.01], [2.59, 0.69, 1.08], [3.74, 3.25, 5.18], [4.28, 6.02, 6.32], [5.13, 9.78, 2.11], [6.66, 1.56, 9.09], [8.77, 10.3, 9.71], [6.56, 8.07, 0.1], [5.22, 5.35, 10.16], [5.47, 7.79, 8.17], [8.1, 6.89, 4.26], [8.7, 3.46, 8.5], [0.25, 9.49, 7.51], [10.31, 4.26, 0.24], [7.68, 6.52, 7.37], [1.82, 9.44, 10.18], [0.62, 4.54, 8.1], [10.13, 6.74, 6.77], [6.11, 4.21, 7.44], [10.61, 1.0, 1.3], [0.26, 1.84, 6.75]], "La": [[0.91, 7.36, 2.47], [2.17, 3.8, 2.26], [1.87, 0.37, 4.31], [3.33, 2.97, 9.26], [5.85, 1.57, 3.88], [5.14, 5.9, 2.7], [9.34, 3.3, 3.46], [3.69, 10.56, 7.25], [9.13, 9.84, 4.1]], "O": [[7.79, 0.18, 8.41], [5.96, 4.63, 0.75], [7.0, 7.14, 1.44], [10.69, 1.75, 5.03], [0.67, 9.36, 3.74], [2.95, 2.35, 0.51], [7.8, 5.47, 3.29], [7.17, 8.35, 4.54], [7.37, 2.45, 1.92], [4.56, 4.2, 6.41], [7.73, 2.88, 9.88], [3.85, 0.19, 2.32], [1.04, 0.25, 7.01], [1.52, 5.97, 8.69], [8.67, 6.58, 5.87], [0.62, 7.87, 6.68], [5.04, 6.65, 4.91], [5.14, 9.45, 8.67], [9.4, 2.26, 7.35], [9.31, 0.78, 2.58], [7.85, 4.74, 7.7], [5.93, 6.08, 7.27], [3.92, 1.53, 5.5], [5.86, 6.94, 9.73], [10.24, 9.35, 9.2], [3.24, 10.56, 10.38], [9.32, 7.53, 3.11], [0.33, 5.2, 3.7], [8.77, 4.75, 0.97], [5.33, 9.22, 0.48], [9.28, 6.87, 8.34], [6.77, 2.48, 7.48], [7.66, 2.72, 4.88], [10.56, 2.8, 1.14], [5.33, 4.08, 8.99], [3.87, 7.34, 7.55], [6.7, 10.6, 2.49], [1.9, 8.98, 8.42], [9.8, 7.08, 0.56], [7.41, 0.22, 5.76], [9.15, 0.56, 0.2], [8.0, 8.77, 10.17], [6.5, 0.66, 10.69], [0.97, 5.15, 0.55], [2.46, 6.04, 6.04], [10.15, 4.15, 9.27], [1.86, 7.86, 0.15], [2.83, 5.97, 2.52], [4.49, 3.51, 3.59], [4.55, 9.55, 5.54], [9.48, 9.56, 6.59], [4.8, 8.37, 3.0], [0.99, 10.64, 0.46], [0.04, 5.12, 6.54], [2.08, 3.54, 4.84], [4.89, 1.22, 8.89], [1.33, 2.98, 7.72], [1.38, 1.31, 2.37], [7.07, 8.25, 7.44], [3.52, 5.31, 10.45]]}}, "density": {"method": "The volume that VASP's r²SCAN+rVV10 gave after the learned potential's quench.", "known_error": "It was 4% from the measured density (root mean square) in 45 oxide glasses and dense films.", "g_per_cm3": 4.02}, "thermal_conductivity": {"method": "Calculated by the harmonic theory of Allen and Feldman, in r²SCAN+rVV10 without spin, by our plane-wave PAW DFT code. That relaxed the cell's atoms again at its volume, to 0.003 eV/Å, and found its force constants by perturbation theory, at 500 eV and Γ. They were interpolated to 4×4×4 wavevectors, with the long-ranged forces of the Born charges. A mode's diffusivity sums its couplings to the others by the heat flux, and we gave that sum's delta function a Gaussian's standard deviation of 1.3 meV, which is four spacings of the lower half of the modes. The modes have Bose–Einstein statistics, and the structure is frozen at every temperature. Anharmonicity, the long free paths of sound waves, any electrons' heat and a film's interfaces are left out.", "known_error": "It usually reads low, and it failed its check on films. For about 55 bulk oxide glasses at room temperature, it gave a median 0.8 of the measured value, and 0.65 to 1.1 for eight in ten. About a quarter of those were measured as diffusivities, which we multiplied by our own heat capacities. For 19 oxide and nitride films the median was 0.8 too, but that range was 0.5 to 1.6, and it predicted the changes between one laboratory's films no better than assuming none. In–Zn and In–Ga–Zn oxides read 0.45 to 0.75, and no oxide of Hf or Zr could be checked. Other temperatures are nearly unchecked, and the cold values can be much lower still, as Si₃N₄'s was at 100 K.", "at_300_k_w_per_m_k": 1.05, "along_x_y_and_z_at_300_k_w_per_m_k": [1.16, 1.1, 0.897], "by_temperature_w_per_m_k": {"100 K": 0.441, "150 K": 0.667, "200 K": 0.838, "250 K": 0.963, "300 K": 1.05, "400 K": 1.17, "500 K": 1.24, "600 K": 1.28}}, "dielectric_response": {"method": "Perturbation theory in r²SCAN+rVV10 by our DFT code, on a shifted 2×2×2 mesh, with the ions' part from the harmonic modes at Γ. One soft mode can dominate that part in a cell.", "known_error": "These weren't themselves checked against measurements. In 356 oxide cells both constants were a median 2% above those of a method in VASP, whose static constant erred by about 25% against measured oxides. That one was 1.6 to 1.8 times too high for five of nine films with much La or Zr, and only 0.4 to 0.6 of the four highest measured constants, those of Nb₂O₅, SrTa₂O₆, LaLuO₃ and a bismuth borate.", "electronic_dielectric_constant": 3.13, "static_dielectric_constant": 11.9, "mean_born_charges_e": {"Al": 2.73, "La": 3.9, "O": -2.0}}, "run_times": ["r²SCAN+rVV10 relaxation, perturbation theory with a field and Allen–Feldman sums in our DFT code (100 atoms): 457 s on 16 vCPUs (AMD EPYC)."]}